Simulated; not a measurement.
{"fragment": "NiCl", "formula": "NiCl", "face": "Ni₂Al₃(10-11)", "about": "Part of a network of reactions for the thermal atomic layer deposition of Ni2Al3 on itself. The slab was cut from the crystal at rev-vdW-DF2's lattice (a = 4.023, c = 4.895 Å), and is 8.5 Å thick, with its lowest 56% of atoms held and Al outermost. In rev-vdW-DF2 it had the lowest surface energy of 27 endings of 9 low-index faces that aren't polar, each in its smallest cell, at chemical potentials midway between those of the film's equilibria with its two neighbouring solids. In rev-vdW-DF2's tests of this slab with Cl, CO and an adatom, a finer k-mesh than the energies' moved an energy of adsorption by up to 0.01 eV (0.9%), a wider cell (where the site was the same) by 0.01 eV (0.9%), and more held layers by 0.04 eV (2.9%), where the percentages are of those energies' mean size.", "method": "Plane-wave PAW DFT. rev-vdW-DF2 made the structures and vibrations, from starts that learned potentials proposed, and r²SCAN+rVV10, optB88-vdW and RPBE are single points on those structures. optB88-vdW is close kin to rev-vdW-DF2, so their agreement shows little, and RPBE has no dispersion, so it binds large fragments too weakly. A star marks what is adsorbed. Each fragment is alone in its cell on a clean face, where a film that grows is crowded and rough. Energies are electronic, with no zero-point energy unless they say so. The slab is Al60Ni30, with its lowest 50 atoms held, in a cell of 1.21 nm² by 25 Å, with a dipole correction. Its k-mesh is 2×2 shifted for structures and 3×3 for energies, which are extrapolated from a Gaussian smearing of 0.2 eV. Each energy had a search for lower electronic states. rev-vdW-DF2's also tested for a magnet, and the other methods have spin only where it found one. Free molecules and solids were relaxed in rev-vdW-DF2 too, in cells and meshes of their own, and each method has one cutoff for them and the slab. Atoms count as bonded within 1.22 times the sum of their covalent radii plus 0.1 Å, and hollows of different stacking aren't told apart. Wavenumbers are with the slab held still, so by the reduced mass the stretch of a bond to one of its atoms is too low, by up to about half where that atom is much the lighter.", "search": "The learned potential PET-MAD relaxed 40 starts, which were made by docking it at random sites. It then tried 16 changes to the lowest. Another learned potential relaxed 48 more starts. DFT relaxed 5 of the proposed structures.", "known_errors": ["Against 9 binding energies of H, O and small molecules on Ru, Rh and Ir, derived from measurements, the mean absolute error was 0.33 eV (29% of the mean size) in rev-vdW-DF2, 0.49 (43%) in r²SCAN+rVV10, 0.33 (29%) in optB88-vdW and 0.29 (25%) in RPBE. In rev-vdW-DF2, all of them were too strong. RPBE's error is mostly that of NH₃ and two alkanes, which it binds too weakly or not at all. In rev-vdW-DF2, 7 differences between them of over 0.2 eV (0.61 on average) were 25% off, and 100% had the right sign. So rev-vdW-DF2 missed our pass mark (0.2 eV and 25%, with differences under 50% off and 85% right in sign). Trends between faces are barely tested. No measured case had a halogen, a precursor or a large ligand, or was on Mo or a compound.", "In all 26 whole reactions that were checked against tabulated enthalpies (of metal halides, carbonyls and RuO₄), all four methods put the way from the gaseous precursor to the film too far uphill, by a mean 1.6 to 1.9 eV a molecule (47% to 57% of the mean size). Their spread doesn't show this error, and how it's shared among the steps is unknown.", "A random 75 early fragments were searched again, about three times as hard and from another seed. In rev-vdW-DF2 that found a state over 0.1 eV lower (3% of a mean formation energy) in 6 of them, by at most 0.8 eV. The larger ones among them had had about 50 to 65 starts on PET-MAD, where later ones have 112."], "formation_energy_eV": {"reaction": "Ni(solid) + HCl(g) → NiCl* + 0.5 H2(g)", "rev-vdW-DF2": -2.26, "r²SCAN+rVV10": -2.27, "optB88-vdW": -2.39, "RPBE": -2.1, "range": "0.29 eV, 13% of their mean size (0.13 eV without RPBE)", "signs": "agree"}, "in_rev-vdW-DF2": {"bonded": "Ni to 4 Al; Cl to 1 Al", "bonds_to_the_slab_Å": {"Ni1–Al(s)": [2.35, 2.39, 2.39, 2.39], "Cl2–Al(s)": [2.34]}, "own_bonds_Å": {"Ni1–Cl2": 2.27}, "bader_charge_e": -2.25, "bader_charges_e": {"Ni1": -1.51, "Cl2": -0.73}, "work_function_eV": {"clean": 3.87, "with_it": 4.19}, "largest_move_of_a_slab_atom_Å": 0.35, "poses_and_their_eV_above_it_on_the_structures_mesh": [["Ni to 4 Al; Cl to 1 Al", 0.0], ["Ni to 4 Al; Cl to 1 Al", 0.3], ["Ni to 4 Al and 1 Ni; Cl to 1 Al", 0.43]], "structure_Å": "Ni1 0.00 0.00 1.46; Cl2 1.03 1.73 2.51; Al(s) -1.63 0.94 -0.01; Al(s) 1.60 -0.99 -0.01; Al(s) 1.03 1.72 0.17; Al(s) -0.99 -1.65 0.12"}, "run_times": ["a search for a fragment's poses with the learned potential PET-MAD (92 atoms): 239 s on 16 vCPUs (Intel Xeon).", "relaxations with a learned potential, and not DFT (92 atoms): 5 s on one shared H100.", "rev-vdW-DF2 relaxation of a slab, 6 runs (90 to 92 atoms): 31 to 533 s each on 16 vCPUs (AMD EPYC, Intel Xeon).", "rev-vdW-DF2 single point on a slab, with a search for lower electronic states, 3 runs (90 to 92 atoms): 43 to 1,003 s each on 16 vCPUs (Intel Xeon).", "r²SCAN+rVV10 single point on a slab, with a search for lower electronic states, 2 runs (90 to 92 atoms): 135 to 280 s each on 16 vCPUs (AMD EPYC, Intel Xeon).", "optB88-vdW single point on a slab, with a search for lower electronic states, 2 runs (90 to 92 atoms): 32 to 46 s each on 16 vCPUs (AMD EPYC).", "RPBE single point on a slab, with a search for lower electronic states, 2 runs (90 to 92 atoms): 42 to 57 s each on 16 vCPUs (AMD EPYC).", "rev-vdW-DF2 force constants of an adsorbate by finite differences in the DFT code (92 atoms): 166 s on 16 vCPUs (AMD EPYC)."]}